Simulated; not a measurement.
{"formula": "Fe4O(PO4)2", "space_group": "P2_1/c", "property": "infrared spectrum", "method": {"name": "r²SCAN+U (U = 2.5 eV on Fe), from the harmonic vibrations at Γ and the Born charges, with those charges from Berry phases, and with the electronic permittivity in HSE06", "program": "dft", "known_error": "In our tests of r²SCAN on 200 measured infrared and Raman lines of 41 crystals, half of the frequencies were within 1.6% and nine in ten within 7%, soft ones worst, but no intensity was compared with a measurement; none of those tests was on a magnet."}, "notes": ["In our tests HSE06's electronic permittivity was 5% below the measured one in MnO, and 7 to 25% below PBEsol+U's in four oxides.", "By symmetry, the optical modes are 45Ag + 45Bg, seen in Raman spectra alone; and 44Au + 43Bu, seen in infrared spectra alone.", "Only a few kinds of bond are examined in naming a mode's motion, so it may also stretch others.", "The lines are at their harmonic, transverse frequencies. Stability away from Γ wasn't calculated. Intensities are areas, averaged over directions and for a mole of the formula as it's written. A relative one has the largest as 100, and is null where symmetry forbids the line. Brackets give the direction of the field that is absorbed. Only the main shares of the kinetic energy are given.", "The remaining notes are on the crystal's structure and ground state.", "In our tests on oxides, the gap in r²SCAN with a U missed measured ones by 0.5 eV on average, and was about as often too wide as too narrow.", "r²SCAN+U can choose the wrong magnetic order, or give one to a crystal that really has none."], "caution": "Some of these results are doubtful; see the notes after them.", "values": {"infrared_active_lines": 87, "strongest_line_cm-1": 1108, "its_intensity_km_per_mol": 1036, "total_intensity_km_per_mol": 9978, "highest_polar_longitudinal_frequency_cm-1": 1171, "lines": [{"frequency_cm-1": 73, "symmetry": "Ag", "relative_intensity": null, "raman_active": true, "kinetic_energy": "Fe 59%, O 30%"}, {"frequency_cm-1": 76, "symmetry": "Ag", "relative_intensity": null, "raman_active": true, "kinetic_energy": "Fe 43%, O 41%, P 15%"}, {"frequency_cm-1": 78, "symmetry": "Au (∥ b)", "relative_intensity": 0, "raman_active": false, "kinetic_energy": "Fe 71%, O 22%"}, {"frequency_cm-1": 80, "symmetry": "Bg", "relative_intensity": null, "raman_active": true, "kinetic_energy": "Fe 62%, O 28%"}, {"frequency_cm-1": 92, "symmetry": "Ag", "relative_intensity": null, "raman_active": true, "kinetic_energy": "Fe 57%, O 30%"}, {"frequency_cm-1": 92, "symmetry": "Bg", "relative_intensity": null, "raman_active": true, "kinetic_energy": "Fe 65%, O 27%"}, {"frequency_cm-1": 94, "symmetry": "Au (∥ b)", "relative_intensity": 0, "raman_active": false, "kinetic_energy": "Fe 67%, O 24%"}, {"frequency_cm-1": 103, "symmetry": "Ag", "relative_intensity": null, "raman_active": true, "kinetic_energy": "Fe 73%, O 21%"}, {"frequency_cm-1": 103, "symmetry": "Bu (⊥ b)", "relative_intensity": 0, "raman_active": false, "kinetic_energy": "Fe 79%, O 20%"}, {"frequency_cm-1": 105, "symmetry": "Au (∥ b)", "relative_intensity": 0, "raman_active": false, "kinetic_energy": "Fe 47%, O 42%"}, {"frequency_cm-1": 110, "symmetry": "Ag", "relative_intensity": null, "raman_active": true, "kinetic_energy": "Fe 74%, O 19%"}, {"frequency_cm-1": 116, "symmetry": "Bu (⊥ b)", "relative_intensity": 0, "raman_active": false, "kinetic_energy": "Fe 72%, O 23%"}, {"frequency_cm-1": 118, "symmetry": "Bg", "relative_intensity": null, "raman_active": true, "kinetic_energy": "Fe 71%, O 21%"}, {"frequency_cm-1": 118, "symmetry": "Bu (⊥ b)", "relative_intensity": 4, "raman_active": false, "kinetic_energy": "O 45%, Fe 42%"}, {"frequency_cm-1": 121, "symmetry": "Au (∥ b)", "relative_intensity": 3, "raman_active": false, "kinetic_energy": "Fe 56%, O 36%"}, {"frequency_cm-1": 124, "symmetry": "Au (∥ b)", "relative_intensity": 1, "raman_active": false, "kinetic_energy": "Fe 80%, O 15%"}, {"frequency_cm-1": 124, "symmetry": "Bg", "relative_intensity": null, "raman_active": true, "kinetic_energy": "Fe 65%, O 27%"}, {"frequency_cm-1": 128, "symmetry": "Ag", "relative_intensity": null, "raman_active": true, "kinetic_energy": "Fe 76%, O 17%"}, {"frequency_cm-1": 130, "symmetry": "Bg", "relative_intensity": null, "raman_active": true, "kinetic_energy": "Fe 68%, O 25%"}, {"frequency_cm-1": 130, "symmetry": "Bu (⊥ b)", "relative_intensity": 0, "raman_active": false, "kinetic_energy": "Fe 68%, O 24%"}, {"frequency_cm-1": 133, "symmetry": "Au (∥ b)", "relative_intensity": 0, "raman_active": false, "kinetic_energy": "Fe 76%, O 19%"}, {"frequency_cm-1": 135, "symmetry": "Ag", "relative_intensity": null, "raman_active": true, "kinetic_energy": "Fe 86%"}, {"frequency_cm-1": 140, "symmetry": "Bg", "relative_intensity": null, "raman_active": true, "kinetic_energy": "Fe 69%, O 21%"}, {"frequency_cm-1": 146, "symmetry": "Bu (⊥ b)", "relative_intensity": 0, "raman_active": false, "kinetic_energy": "O 51%, Fe 43%"}, {"frequency_cm-1": 146, "symmetry": "Bg", "relative_intensity": null, "raman_active": true, "kinetic_energy": "Fe 49%, O 42%"}, {"frequency_cm-1": 148, "symmetry": "Bu (⊥ b)", "relative_intensity": 1, "raman_active": false, "kinetic_energy": "Fe 70%, O 25%"}, {"frequency_cm-1": 148, "symmetry": "Bg", "relative_intensity": null, "raman_active": true, "kinetic_energy": "Fe 69%, O 25%"}, {"frequency_cm-1": 149, "symmetry": "Au (∥ b)", "relative_intensity": 3, "raman_active": false, "kinetic_energy": "Fe 67%, O 26%"}, {"frequency_cm-1": 154, "symmetry": "Ag", "relative_intensity": null, "raman_active": true, "kinetic_energy": "O 50%, Fe 42%"}, {"frequency_cm-1": 157, "symmetry": "Bg", "relative_intensity": null, "raman_active": true, "kinetic_energy": "Fe 55%, O 41%"}, {"frequency_cm-1": 158, "symmetry": "Bu (⊥ b)", "relative_intensity": 1, "raman_active": false, "kinetic_energy": "Fe 82%, O 16%"}, {"frequency_cm-1": 160, "symmetry": "Ag", "relative_intensity": null, "raman_active": true, "kinetic_energy": "Fe 61%, O 33%"}, {"frequency_cm-1": 160, "symmetry": "Bu (⊥ b)", "relative_intensity": 3, "raman_active": false, "kinetic_energy": "Fe 64%, O 27%"}, {"frequency_cm-1": 164, "symmetry": "Au (∥ b)", "relative_intensity": 0, "raman_active": false, "kinetic_energy": "Fe 78%, O 21%"}, {"frequency_cm-1": 165, "symmetry": "Bg", "relative_intensity": null, "raman_active": true, "kinetic_energy": "Fe 78%, O 16%"}, {"frequency_cm-1": 171, "symmetry": "Bu (⊥ b)", "relative_intensity": 3, "raman_active": false, "kinetic_energy": "O 48%, Fe 46%"}, {"frequency_cm-1": 171, "symmetry": "Au (∥ b)", "relative_intensity": 3, "raman_active": false, "kinetic_energy": "Fe 57%, O 36%"}, {"frequency_cm-1": 172, "symmetry": "Ag", "relative_intensity": null, "raman_active": true, "kinetic_energy": "Fe 47%, O 47%"}, {"frequency_cm-1": 174, "symmetry": "Bu (⊥ b)", "relative_intensity": 2, "raman_active": false, "kinetic_energy": "O 49%, Fe 43%"}, {"frequency_cm-1": 180, "symmetry": "Ag", "relative_intensity": null, "raman_active": true, "kinetic_energy": "Fe 52%, O 38%"}, {"frequency_cm-1": 182, "symmetry": "Bg", "relative_intensity": null, "raman_active": true, "kinetic_energy": "O 47%, Fe 45%"}, {"frequency_cm-1": 182, "symmetry": "Au (∥ b)", "relative_intensity": 7, "raman_active": false, "kinetic_energy": "O 52%, Fe 44%"}, {"frequency_cm-1": 186, "symmetry": "Ag", "relative_intensity": null, "raman_active": true, "kinetic_energy": "Fe 49%, O 39%"}, {"frequency_cm-1": 191, "symmetry": "Bg", "relative_intensity": null, "raman_active": true, "kinetic_energy": "O 62%, Fe 29%"}, {"frequency_cm-1": 192, "symmetry": "Bu (⊥ b)", "relative_intensity": 0, "raman_active": false, "kinetic_energy": "O 59%, Fe 36%"}, {"frequency_cm-1": 193, "symmetry": "Ag", "relative_intensity": null, "raman_active": true, "kinetic_energy": "Fe 50%, O 43%"}, {"frequency_cm-1": 194, "symmetry": "Au (∥ b)", "relative_intensity": 3, "raman_active": false, "kinetic_energy": "O 58%, Fe 27%"}, {"frequency_cm-1": 196, "symmetry": "Au (∥ b)", "relative_intensity": 2, "raman_active": false, "kinetic_energy": "Fe 49%, O 47%"}, {"frequency_cm-1": 198, "symmetry": "Bu (⊥ b)", "relative_intensity": 6, "raman_active": false, "kinetic_energy": "O 62%, Fe 23%"}, {"frequency_cm-1": 198, "symmetry": "Bg", "relative_intensity": null, "raman_active": true, "kinetic_energy": "Fe 46%, O 44%"}, {"frequency_cm-1": 199, "symmetry": "Ag", "relative_intensity": null, "raman_active": true, "kinetic_energy": "O 67%, Fe 27%"}, {"frequency_cm-1": 205, "symmetry": "Au (∥ b)", "relative_intensity": 1, "raman_active": false, "kinetic_energy": "O 72%, Fe 18%"}, {"frequency_cm-1": 208, "symmetry": "Ag", "relative_intensity": null, "raman_active": true, "kinetic_energy": "Fe 55%, O 40%"}, {"frequency_cm-1": 213, "symmetry": "Bg", "relative_intensity": null, "raman_active": true, "kinetic_energy": "O 60%, Fe 35%"}, {"frequency_cm-1": 214, "symmetry": "Ag", "relative_intensity": null, "raman_active": true, "kinetic_energy": "O 65%, Fe 28%"}, {"frequency_cm-1": 215, "symmetry": "Bu (⊥ b)", "relative_intensity": 7, "raman_active": false, "kinetic_energy": "O 62%, Fe 35%"}, {"frequency_cm-1": 216, "symmetry": "Au (∥ b)", "relative_intensity": 3, "raman_active": false, "kinetic_energy": "O 52%, Fe 45%"}, {"frequency_cm-1": 218, "symmetry": "Bg", "relative_intensity": null, "raman_active": true, "kinetic_energy": "O 61%, Fe 30%"}, {"frequency_cm-1": 219, "symmetry": "Bu (⊥ b)", "relative_intensity": 5, "raman_active": false, "kinetic_energy": "O 74%, Fe 17%"}, {"frequency_cm-1": 221, "symmetry": "Au (∥ b)", "relative_intensity": 5, "raman_active": false, "kinetic_energy": "O 61%, Fe 27%"}, {"frequency_cm-1": 223, "symmetry": "Bu (⊥ b)", "relative_intensity": 26, "raman_active": false, "kinetic_energy": "O 53%, Fe 39%"}, {"frequency_cm-1": 225, "symmetry": "Ag", "relative_intensity": null, "raman_active": true, "kinetic_energy": "O 58%, Fe 35%"}, {"frequency_cm-1": 233, "symmetry": "Bu (⊥ b)", "relative_intensity": 4, "raman_active": false, "kinetic_energy": "Fe 69%, O 28%"}, {"frequency_cm-1": 236, "symmetry": "Bg", "relative_intensity": null, "raman_active": true, "kinetic_energy": "Fe 45%, O 43%"}, {"frequency_cm-1": 237, "symmetry": "Au (∥ b)", "relative_intensity": 0, "raman_active": false, "kinetic_energy": "Fe 49%, O 38%"}, {"frequency_cm-1": 240, "symmetry": "Bg", "relative_intensity": null, "raman_active": true, "kinetic_energy": "O 58%, Fe 38%"}, {"frequency_cm-1": 245, "symmetry": "Au (∥ b)", "relative_intensity": 6, "raman_active": false, "kinetic_energy": "O 55%, Fe 28%, P 17%"}, {"frequency_cm-1": 246, "symmetry": "Ag", "relative_intensity": null, "raman_active": true, "kinetic_energy": "O 53%, Fe 35%"}, {"frequency_cm-1": 250, "symmetry": "Bg", "relative_intensity": null, "raman_active": true, "kinetic_energy": "O 51%, Fe 37%"}, {"frequency_cm-1": 256, "symmetry": "Au (∥ b)", "relative_intensity": 0, "raman_active": false, "kinetic_energy": "Fe 51%, O 46%", "motion": "stretches Fe–O"}, {"frequency_cm-1": 259, "symmetry": "Bg", "relative_intensity": null, "raman_active": true, "kinetic_energy": "O 48%, Fe 48%"}, {"frequency_cm-1": 263, "symmetry": "Bu (⊥ b)", "relative_intensity": 12, "raman_active": false, "kinetic_energy": "O 48%, Fe 39%", "motion": "stretches Fe–O"}, {"frequency_cm-1": 267, "symmetry": "Ag", "relative_intensity": null, "raman_active": true, "kinetic_energy": "O 66%, Fe 24%", "motion": "stretches Fe–O"}, {"frequency_cm-1": 274, "symmetry": "Ag", "relative_intensity": null, "raman_active": true, "kinetic_energy": "O 60%, Fe 31%", "motion": "stretches Fe–O"}, {"frequency_cm-1": 274, "symmetry": "Bu (⊥ b)", "relative_intensity": 20, "raman_active": false, "kinetic_energy": "O 55%, Fe 34%", "motion": "stretches Fe–O"}, {"frequency_cm-1": 276, "symmetry": "Bg", "relative_intensity": null, "raman_active": true, "kinetic_energy": "Fe 44%, O 44%"}, {"frequency_cm-1": 277, "symmetry": "Au (∥ b)", "relative_intensity": 10, "raman_active": false, "kinetic_energy": "O 71%, Fe 22%", "motion": "turns PO₄ groups"}, {"frequency_cm-1": 283, "symmetry": "Bg", "relative_intensity": null, "raman_active": true, "kinetic_energy": "O 65%, Fe 22%", "motion": "stretches Fe–O"}, {"frequency_cm-1": 288, "symmetry": "Au (∥ b)", "relative_intensity": 7, "raman_active": false, "kinetic_energy": "O 66%, Fe 27%", "motion": "stretches Fe–O"}, {"frequency_cm-1": 289, "symmetry": "Bu (⊥ b)", "relative_intensity": 2, "raman_active": false, "kinetic_energy": "Fe 49%, O 41%", "motion": "stretches Fe–O"}, {"frequency_cm-1": 292, "symmetry": "Ag", "relative_intensity": null, "raman_active": true, "kinetic_energy": "Fe 67%, O 29%", "motion": "stretches Fe–O"}, {"frequency_cm-1": 295, "symmetry": "Bu (⊥ b)", "relative_intensity": 12, "raman_active": false, "kinetic_energy": "O 52%, Fe 39%", "motion": "stretches Fe–O"}, {"frequency_cm-1": 300, "symmetry": "Au (∥ b)", "relative_intensity": 1, "raman_active": false, "kinetic_energy": "O 47%, Fe 42%", "motion": "stretches Fe–O"}, {"frequency_cm-1": 303, "symmetry": "Ag", "relative_intensity": null, "raman_active": true, "kinetic_energy": "O 60%, Fe 32%", "motion": "stretches Fe–O"}, {"frequency_cm-1": 305, "symmetry": "Bg", "relative_intensity": null, "raman_active": true, "kinetic_energy": "O 67%, Fe 23%", "motion": "stretches Fe–O"}, {"frequency_cm-1": 308, "symmetry": "Au (∥ b)", "relative_intensity": 5, "raman_active": false, "kinetic_energy": "O 56%, Fe 37%", "motion": "stretches Fe–O"}, {"frequency_cm-1": 309, "symmetry": "Bg", "relative_intensity": null, "raman_active": true, "kinetic_energy": "O 60%, Fe 31%", "motion": "stretches Fe–O"}, {"frequency_cm-1": 315, "symmetry": "Bu (⊥ b)", "relative_intensity": 29, "raman_active": false, "kinetic_energy": "O 61%, Fe 31%", "motion": "stretches Fe–O"}, {"frequency_cm-1": 317, "symmetry": "Ag", "relative_intensity": null, "raman_active": true, "kinetic_energy": "O 63%, Fe 27%", "motion": "stretches Fe–O"}, {"frequency_cm-1": 337, "symmetry": "Ag", "relative_intensity": null, "raman_active": true, "kinetic_energy": "O 89%", "motion": "stretches Fe–O"}, {"frequency_cm-1": 341, "symmetry": "Bu (⊥ b)", "relative_intensity": 13, "raman_active": false, "kinetic_energy": "O 87%", "motion": "stretches Fe–O"}, {"frequency_cm-1": 346, "symmetry": "Au (∥ b)", "relative_intensity": 0, "raman_active": false, "kinetic_energy": "O 66%, Fe 31%", "motion": "stretches Fe–O"}, {"frequency_cm-1": 351, "symmetry": "Bg", "relative_intensity": null, "raman_active": true, "kinetic_energy": "O 86%", "motion": "stretches Fe–O"}, {"frequency_cm-1": 369, "symmetry": "Bu (⊥ b)", "relative_intensity": 18, "raman_active": false, "kinetic_energy": "O 66%, Fe 25%", "motion": "stretches Fe–O"}, {"frequency_cm-1": 373, "symmetry": "Au (∥ b)", "relative_intensity": 6, "raman_active": false, "kinetic_energy": "O 77%", "motion": "stretches Fe–O"}, {"frequency_cm-1": 376, "symmetry": "Ag", "relative_intensity": null, "raman_active": true, "kinetic_energy": "O 66%, Fe 25%", "motion": "stretches Fe–O"}, {"frequency_cm-1": 384, "symmetry": "Bg", "relative_intensity": null, "raman_active": true, "kinetic_energy": "O 78%, Fe 16%", "motion": "stretches Fe–O"}, {"frequency_cm-1": 389, "symmetry": "Au (∥ b)", "relative_intensity": 4, "raman_active": false, "kinetic_energy": "O 95%", "motion": "bends PO₄ groups"}, {"frequency_cm-1": 391, "symmetry": "Ag", "relative_intensity": null, "raman_active": true, "kinetic_energy": "O 97%", "motion": "bends PO₄ groups"}, {"frequency_cm-1": 395, "symmetry": "Bu (⊥ b)", "relative_intensity": 0, "raman_active": false, "kinetic_energy": "O 94%", "motion": "bends PO₄ groups"}, {"frequency_cm-1": 397, "symmetry": "Bg", "relative_intensity": null, "raman_active": true, "kinetic_energy": "O 91%", "motion": "bends PO₄ groups"}, {"frequency_cm-1": 409, "symmetry": "Au (∥ b)", "relative_intensity": 0, "raman_active": false, "kinetic_energy": "O 94%", "motion": "bends PO₄ groups"}, {"frequency_cm-1": 415, "symmetry": "Bu (⊥ b)", "relative_intensity": 0, "raman_active": false, "kinetic_energy": "O 95%", "motion": "bends PO₄ groups"}, {"frequency_cm-1": 417, "symmetry": "Bg", "relative_intensity": null, "raman_active": true, "kinetic_energy": "O 81%", "motion": "bends PO₄ groups"}, {"frequency_cm-1": 425, "symmetry": "Ag", "relative_intensity": null, "raman_active": true, "kinetic_energy": "O 94%", "motion": "bends PO₄ groups"}, {"frequency_cm-1": 439, "symmetry": "Ag", "relative_intensity": null, "raman_active": true, "kinetic_energy": "O 88%", "motion": "stretches Fe–O"}, {"frequency_cm-1": 447, "symmetry": "Au (∥ b)", "relative_intensity": 15, "raman_active": false, "kinetic_energy": "O 90%", "motion": "stretches Fe–O"}, {"frequency_cm-1": 450, "symmetry": "Bu (⊥ b)", "relative_intensity": 5, "raman_active": false, "kinetic_energy": "O 91%", "motion": "bends PO₄ groups"}, {"frequency_cm-1": 451, "symmetry": "Bg", "relative_intensity": null, "raman_active": true, "kinetic_energy": "O 88%", "motion": "stretches Fe–O"}, {"frequency_cm-1": 467, "symmetry": "Au (∥ b)", "relative_intensity": 16, "raman_active": false, "kinetic_energy": "O 92%", "motion": "bends PO₄ groups"}, {"frequency_cm-1": 468, "symmetry": "Ag", "relative_intensity": null, "raman_active": true, "kinetic_energy": "O 94%", "motion": "bends PO₄ groups"}, {"frequency_cm-1": 473, "symmetry": "Bg", "relative_intensity": null, "raman_active": true, "kinetic_energy": "O 93%", "motion": "bends PO₄ groups"}, {"frequency_cm-1": 484, "symmetry": "Bu (⊥ b)", "relative_intensity": 4, "raman_active": false, "kinetic_energy": "O 85%", "motion": "stretches Fe–O"}, {"frequency_cm-1": 488, "symmetry": "Bu (⊥ b)", "relative_intensity": 1, "raman_active": false, "kinetic_energy": "O 94%", "motion": "bends PO₄ groups"}, {"frequency_cm-1": 490, "symmetry": "Bg", "relative_intensity": null, "raman_active": true, "kinetic_energy": "O 92%", "motion": "bends PO₄ groups"}, {"frequency_cm-1": 493, "symmetry": "Ag", "relative_intensity": null, "raman_active": true, "kinetic_energy": "O 95%", "motion": "bends PO₄ groups"}, {"frequency_cm-1": 496, "symmetry": "Au (∥ b)", "relative_intensity": 5, "raman_active": false, "kinetic_energy": "O 91%", "motion": "bends PO₄ groups"}, {"frequency_cm-1": 526, "symmetry": "Au (∥ b)", "relative_intensity": 8, "raman_active": false, "kinetic_energy": "O 77%, P 20%", "motion": "bends PO₄ groups"}, {"frequency_cm-1": 534, "symmetry": "Ag", "relative_intensity": null, "raman_active": true, "kinetic_energy": "O 78%, P 20%", "motion": "bends PO₄ groups"}, {"frequency_cm-1": 539, "symmetry": "Au (∥ b)", "relative_intensity": 6, "raman_active": false, "kinetic_energy": "O 76%, P 22%", "motion": "bends PO₄ groups"}, {"frequency_cm-1": 539, "symmetry": "Bg", "relative_intensity": null, "raman_active": true, "kinetic_energy": "O 78%, P 20%", "motion": "bends PO₄ groups"}, {"frequency_cm-1": 540, "symmetry": "Ag", "relative_intensity": null, "raman_active": true, "kinetic_energy": "O 76%, P 22%", "motion": "bends PO₄ groups"}, {"frequency_cm-1": 541, "symmetry": "Bu (⊥ b)", "relative_intensity": 31, "raman_active": false, "kinetic_energy": "O 81%, P 15%", "motion": "bends PO₄ groups"}, {"frequency_cm-1": 545, "symmetry": "Bg", "relative_intensity": null, "raman_active": true, "kinetic_energy": "O 84%", "motion": "stretches Fe–O"}, {"frequency_cm-1": 546, "symmetry": "Bu (⊥ b)", "relative_intensity": 37, "raman_active": false, "kinetic_energy": "O 75%, P 22%", "motion": "bends PO₄ groups"}, {"frequency_cm-1": 550, "symmetry": "Ag", "relative_intensity": null, "raman_active": true, "kinetic_energy": "O 80%", "motion": "stretches Fe–O"}, {"frequency_cm-1": 552, "symmetry": "Bu (⊥ b)", "relative_intensity": 5, "raman_active": false, "kinetic_energy": "O 80%, P 16%", "motion": "bends PO₄ groups"}, {"frequency_cm-1": 553, "symmetry": "Bg", "relative_intensity": null, "raman_active": true, "kinetic_energy": "O 75%, P 23%", "motion": "bends PO₄ groups"}, {"frequency_cm-1": 553, "symmetry": "Au (∥ b)", "relative_intensity": 0, "raman_active": false, "kinetic_energy": "O 78%, P 16%", "motion": "bends PO₄ groups"}, {"frequency_cm-1": 557, "symmetry": "Ag", "relative_intensity": null, "raman_active": true, "kinetic_energy": "O 76%, P 22%", "motion": "bends PO₄ groups"}, {"frequency_cm-1": 560, "symmetry": "Bg", "relative_intensity": null, "raman_active": true, "kinetic_energy": "O 78%, P 18%", "motion": "bends PO₄ groups"}, {"frequency_cm-1": 566, "symmetry": "Bu (⊥ b)", "relative_intensity": 7, "raman_active": false, "kinetic_energy": "O 77%, P 21%", "motion": "bends PO₄ groups"}, {"frequency_cm-1": 568, "symmetry": "Ag", "relative_intensity": null, "raman_active": true, "kinetic_energy": "O 78%, P 19%", "motion": "bends PO₄ groups"}, {"frequency_cm-1": 568, "symmetry": "Au (∥ b)", "relative_intensity": 0, "raman_active": false, "kinetic_energy": "O 78%, P 20%", "motion": "bends PO₄ groups"}, {"frequency_cm-1": 572, "symmetry": "Bu (⊥ b)", "relative_intensity": 4, "raman_active": false, "kinetic_energy": "O 82%, P 15%", "motion": "bends PO₄ groups"}, {"frequency_cm-1": 576, "symmetry": "Bg", "relative_intensity": null, "raman_active": true, "kinetic_energy": "O 83%", "motion": "bends PO₄ groups"}, {"frequency_cm-1": 579, "symmetry": "Au (∥ b)", "relative_intensity": 0, "raman_active": false, "kinetic_energy": "O 83%", "motion": "bends PO₄ groups"}, {"frequency_cm-1": 610, "symmetry": "Bu (⊥ b)", "relative_intensity": 16, "raman_active": false, "kinetic_energy": "O 78%, P 22%", "motion": "bends PO₄ groups"}, {"frequency_cm-1": 615, "symmetry": "Au (∥ b)", "relative_intensity": 4, "raman_active": false, "kinetic_energy": "O 79%, P 20%", "motion": "bends PO₄ groups"}, {"frequency_cm-1": 621, "symmetry": "Ag", "relative_intensity": null, "raman_active": true, "kinetic_energy": "O 80%, P 18%", "motion": "bends PO₄ groups"}, {"frequency_cm-1": 625, "symmetry": "Bg", "relative_intensity": null, "raman_active": true, "kinetic_energy": "O 82%, P 17%", "motion": "bends PO₄ groups"}, {"frequency_cm-1": 633, "symmetry": "Au (∥ b)", "relative_intensity": 14, "raman_active": false, "kinetic_energy": "O 77%, P 21%", "motion": "bends PO₄ groups"}, {"frequency_cm-1": 640, "symmetry": "Bu (⊥ b)", "relative_intensity": 3, "raman_active": false, "kinetic_energy": "O 76%, P 20%", "motion": "bends PO₄ groups"}, {"frequency_cm-1": 641, "symmetry": "Ag", "relative_intensity": null, "raman_active": true, "kinetic_energy": "O 79%, P 19%", "motion": "bends PO₄ groups"}, {"frequency_cm-1": 648, "symmetry": "Bg", "relative_intensity": null, "raman_active": true, "kinetic_energy": "O 81%, P 17%", "motion": "bends PO₄ groups"}, {"frequency_cm-1": 920, "symmetry": "Bg", "relative_intensity": null, "raman_active": true, "kinetic_energy": "O 77%, P 23%", "motion": "stretches P–O"}, {"frequency_cm-1": 921, "symmetry": "Au (∥ b)", "relative_intensity": 48, "raman_active": false, "kinetic_energy": "O 75%, P 25%", "motion": "stretches P–O"}, {"frequency_cm-1": 922, "symmetry": "Ag", "relative_intensity": null, "raman_active": true, "kinetic_energy": "O 85%", "motion": "stretches P–O"}, {"frequency_cm-1": 928, "symmetry": "Bu (⊥ b)", "relative_intensity": 13, "raman_active": false, "kinetic_energy": "O 88%", "motion": "stretches P–O"}, {"frequency_cm-1": 931, "symmetry": "Bu (⊥ b)", "relative_intensity": 23, "raman_active": false, "kinetic_energy": "O 82%, P 18%", "motion": "stretches P–O"}, {"frequency_cm-1": 934, "symmetry": "Ag", "relative_intensity": null, "raman_active": true, "kinetic_energy": "O 79%, P 21%", "motion": "stretches P–O"}, {"frequency_cm-1": 935, "symmetry": "Au (∥ b)", "relative_intensity": 1, "raman_active": false, "kinetic_energy": "O 90%", "motion": "stretches P–O"}, {"frequency_cm-1": 942, "symmetry": "Bg", "relative_intensity": null, "raman_active": true, "kinetic_energy": "O 90%", "motion": "stretches P–O"}, {"frequency_cm-1": 952, "symmetry": "Au (∥ b)", "relative_intensity": 18, "raman_active": false, "kinetic_energy": "O 78%, P 22%", "motion": "stretches P–O"}, {"frequency_cm-1": 952, "symmetry": "Bg", "relative_intensity": null, "raman_active": true, "kinetic_energy": "O 78%, P 22%", "motion": "stretches P–O"}, {"frequency_cm-1": 954, "symmetry": "Bu (⊥ b)", "relative_intensity": 72, "raman_active": false, "kinetic_energy": "O 71%, P 29%", "motion": "stretches P–O antisymmetrically"}, {"frequency_cm-1": 959, "symmetry": "Ag", "relative_intensity": null, "raman_active": true, "kinetic_energy": "O 64%, P 36%", "motion": "stretches P–O antisymmetrically"}, {"frequency_cm-1": 967, "symmetry": "Ag", "relative_intensity": null, "raman_active": true, "kinetic_energy": "O 73%, P 27%", "motion": "stretches P–O"}, {"frequency_cm-1": 977, "symmetry": "Au (∥ b)", "relative_intensity": 22, "raman_active": false, "kinetic_energy": "O 60%, P 39%", "motion": "stretches P–O antisymmetrically"}, {"frequency_cm-1": 977, "symmetry": "Bg", "relative_intensity": null, "raman_active": true, "kinetic_energy": "O 60%, P 39%", "motion": "stretches P–O antisymmetrically"}, {"frequency_cm-1": 985, "symmetry": "Bu (⊥ b)", "relative_intensity": 16, "raman_active": false, "kinetic_energy": "O 66%, P 34%", "motion": "stretches P–O antisymmetrically"}, {"frequency_cm-1": 993, "symmetry": "Ag", "relative_intensity": null, "raman_active": true, "kinetic_energy": "O 66%, P 33%", "motion": "stretches P–O antisymmetrically"}, {"frequency_cm-1": 996, "symmetry": "Bu (⊥ b)", "relative_intensity": 81, "raman_active": false, "kinetic_energy": "O 58%, P 41%", "motion": "stretches P–O antisymmetrically"}, {"frequency_cm-1": 1034, "symmetry": "Au (∥ b)", "relative_intensity": 42, "raman_active": false, "kinetic_energy": "O 67%, P 33%", "motion": "stretches P–O antisymmetrically"}, {"frequency_cm-1": 1035, "symmetry": "Bu (⊥ b)", "relative_intensity": 47, "raman_active": false, "kinetic_energy": "O 66%, P 34%", "motion": "stretches P–O antisymmetrically"}, {"frequency_cm-1": 1038, "symmetry": "Bg", "relative_intensity": null, "raman_active": true, "kinetic_energy": "O 65%, P 35%", "motion": "stretches P–O antisymmetrically"}, {"frequency_cm-1": 1048, "symmetry": "Au (∥ b)", "relative_intensity": 4, "raman_active": false, "kinetic_energy": "O 60%, P 40%", "motion": "stretches P–O antisymmetrically"}, {"frequency_cm-1": 1048, "symmetry": "Ag", "relative_intensity": null, "raman_active": true, "kinetic_energy": "O 63%, P 36%", "motion": "stretches P–O antisymmetrically"}, {"frequency_cm-1": 1065, "symmetry": "Bg", "relative_intensity": null, "raman_active": true, "kinetic_energy": "O 60%, P 40%", "motion": "stretches P–O antisymmetrically"}, {"frequency_cm-1": 1086, "symmetry": "Au (∥ b)", "relative_intensity": 1, "raman_active": false, "kinetic_energy": "O 60%, P 40%", "motion": "stretches P–O antisymmetrically"}, {"frequency_cm-1": 1091, "symmetry": "Bu (⊥ b)", "relative_intensity": 17, "raman_active": false, "kinetic_energy": "O 59%, P 41%", "motion": "stretches P–O antisymmetrically"}, {"frequency_cm-1": 1097, "symmetry": "Ag", "relative_intensity": null, "raman_active": true, "kinetic_energy": "O 58%, P 42%", "motion": "stretches P–O antisymmetrically"}, {"frequency_cm-1": 1101, "symmetry": "Bg", "relative_intensity": null, "raman_active": true, "kinetic_energy": "O 59%, P 41%", "motion": "stretches P–O antisymmetrically"}, {"frequency_cm-1": 1107, "symmetry": "Ag", "relative_intensity": null, "raman_active": true, "kinetic_energy": "O 60%, P 40%", "motion": "stretches P–O antisymmetrically"}, {"frequency_cm-1": 1108, "symmetry": "Bu (⊥ b)", "relative_intensity": 100, "raman_active": false, "kinetic_energy": "O 61%, P 39%", "motion": "stretches P–O antisymmetrically"}, {"frequency_cm-1": 1108, "symmetry": "Au (∥ b)", "relative_intensity": 28, "raman_active": false, "kinetic_energy": "O 60%, P 40%", "motion": "stretches P–O antisymmetrically"}, {"frequency_cm-1": 1131, "symmetry": "Bg", "relative_intensity": null, "raman_active": true, "kinetic_energy": "O 59%, P 41%", "motion": "stretches P–O antisymmetrically"}]}, "structure": {"cell": {"a": 6.608, "b": 11.323, "c": 9.326, "beta": 104.19}, "sites": [["Fe", "4e", 0.0271, 0.1329, 0.3189], ["Fe", "4e", 0.2698, 0.119, 0.7505], ["Fe", "4e", 0.3218, 0.6037, 0.4665], ["Fe", "4e", 0.4511, 0.5935, 0.1195], ["P", "4e", 0.2033, 0.1721, 0.075], ["P", "4e", 0.2601, 0.6285, 0.8149], ["O", "4e", 0.0059, 0.1071, 0.0845], ["O", "4e", 0.0397, 0.6689, 0.742], ["O", "4e", 0.1684, 0.2013, 0.5146], ["O", "4e", 0.2564, 0.5581, 0.2383], ["O", "4e", 0.2702, 0.5064, 0.8959], ["O", "4e", 0.3236, 0.1949, 0.2398], ["O", "4e", 0.3355, 0.0969, 0.9928], ["O", "4e", 0.3655, 0.712, 0.9433], ["O", "4e", 0.3899, 0.6179, 0.6986]], "relaxed_in": "r²SCAN+U (U = 2.5 eV on Fe)", "starting_structure": "a measured one from the Crystallography Open Database"}, "ground_state": {"method": "r²SCAN+U", "program": "dft", "energy_above_hull_meV_per_atom": 5, "magnetic_order": "ferrimagnetic"}, "notes_on_the_results": {"notes": ["The second strongest line, at 996 cm⁻¹, is 81% as strong as the strongest, so a small error could make them change places.", "The Born charges, as means over directions and each element's atoms, are 2.36 for Fe, 3.64 for P and −1.86 for O. A line's dipole needn't follow from the mean Born charges, since their principal values run from 1.85 to 2.91 for Fe and from −2.78 to −1.06 for O.", "The remaining notes are on the crystal's structure and ground state.", "The lowest calculated mixture of competing phases rests on the fitted energy of Fe, with which that metal's compounds are usually off by 0.1 eV for each of its atoms, and seldom by over 0.3. Alloys and other metal-rich compounds of Fe are left out in r²SCAN+U, and one of them might lower the mixture."]}, "run_times": {"this_property": ["r²SCAN+U finite-difference Γ-point phonons with their ground state (60 atoms, 24 k-points, spin-polarised): 3.4 h on 16 vCPUs (Intel Xeon).", "r²SCAN+U single point with Berry-phase polarisation, 91 runs (60 atoms, 60 k-points, spin-polarised): 93 s to 12 min each on 16 vCPUs, summing to 9.6 h.", "HSE06 single point (60 atoms, 6 k-points, spin-polarised): 70 min on 16 vCPUs (Intel Xeon).", "HSE06 DFPT permittivity and Born charges with their ground state (60 atoms, 6 k-points, further k-points of its own for the field's response, spin-polarised): 35 min on 32 vCPUs (Intel Xeon).", "Together these used 245 vCPU-hours."]}}